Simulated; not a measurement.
{"formula": "MgCdTe2", "space_group": "P-4m2", "property": "Seebeck coefficient against doping and temperature", "of": {"carriers": "holes"}, "method": {"name": "Boltzmann equation at a constant relaxation time, on r²SCAN's bands with spin–orbit coupling and without rVV10", "program": "The DFT code and BoltzTraP2 26.3.1"}, "notes": ["BoltzTraP2 interpolated the bands from 126 k-points that symmetry leaves distinct, and misses further points near the edges by about 1 meV.", "Each mass is that of one parabolic band with as many holes and the same conductivity or Seebeck coefficient.", "The values without an axis are for grains of all orientations side by side.", "While one sign of carrier conducts, the coefficient depends on how the relaxation time changes with energy, and not on its length. The second set of values has scattering in proportion to the density of states, which in doped crystals missed measurements by more, nearly always falling short, and sometimes had the wrong sign.", "Doping only moves the Fermi level in the static crystal's bands, which is crude at 10²¹ per cm³. Phonon drag and polarons are left out, and whether the crystal can be so doped or so heated isn't calculated.", "The remaining notes are on the crystal's structure and ground state.", "The gap in r²SCAN+rVV10 is typically 20 to 30% too narrow, by our tests.", "With spin–orbit coupling a gap in r²SCAN+rVV10 is usually too narrow, so it needn't be nearer the real one than the gap without."], "caution": "Some of these results are doubtful; see the notes after them.", "values": {"net_doping_per_cm3": [1e+18, 1e+19, 1e+20, 1e+21], "seebeck_coefficient_microvolt_per_K": {"300 K": [509, 315, 141, 42], "600 K": [609, 412, 222, 83], "900 K": [670, 472, 279, 119]}, "seebeck_coefficient_with_scattering_by_density_of_states_microvolt_per_K": {"300 K": [419, 235, 94, 16], "600 K": [538, 342, 162, 36], "900 K": [598, 400, 210, 58]}, "seebeck_coefficient_by_axis_microvolt_per_K": {"a": {"300 K": [507, 314, 141, 42], "600 K": [609, 412, 223, 83], "900 K": [671, 473, 280, 122]}, "c": {"300 K": [513, 317, 140, 42], "600 K": [609, 412, 222, 82], "900 K": [668, 470, 276, 113]}}, "conductivity_over_relaxation_time_1e18_per_ohm_m_s": {"300 K": [0.037, 0.37, 3.6, 30], "600 K": [0.035, 0.35, 3.4, 29], "900 K": [0.033, 0.32, 3.2, 28]}, "conductivity_over_relaxation_time_by_axis_1e18_per_ohm_m_s": {"a": {"300 K": [0.038, 0.38, 3.7, 31], "600 K": [0.035, 0.35, 3.5, 30], "900 K": [0.033, 0.33, 3.3, 29]}, "c": {"300 K": [0.035, 0.36, 3.5, 29], "600 K": [0.034, 0.34, 3.3, 28], "900 K": [0.031, 0.31, 3.1, 27]}}, "fermi_level_below_the_valence_band_top_eV": {"300 K": [-0.08, -0.02, 0.07, 0.28], "600 K": [-0.22, -0.1, 0.03, 0.27], "900 K": [-0.39, -0.21, -0.02, 0.24]}, "conductivity_mass_in_electron_masses": {"300 K": [0.76, 0.76, 0.78, 0.94], "600 K": [0.81, 0.81, 0.83, 0.96], "900 K": [0.87, 0.87, 0.88, 1.0]}, "seebeck_mass_in_electron_masses": {"300 K": [1.1, 1.1, 1.2, 1.4], "600 K": [1.2, 1.2, 1.3, 1.4], "900 K": [1.3, 1.3, 1.3, 1.5]}, "highest_power_factor_over_relaxation_time_1e10_W_per_m_K2_s": {"300 K": 7.2, "600 K": 21, "900 K": 40}, "doping_at_that_power_factor_per_cm3": {"300 K": 1e+20, "600 K": 5e+20, "900 K": 1e+21}, "seebeck_coefficient_at_that_power_factor_microvolt_per_K": {"300 K": 131, "600 K": 119, "900 K": 119}, "gap_of_these_bands_eV": 1.8}, "structure": {"cell": {"a": 4.589, "c": 6.454}, "sites": [["Mg", "1a", 0, 0, 0], ["Cd", "1c", 0.5, 0.5, 0.5], ["Te", "2g", 0, 0.5, 0.2445]], "relaxed_in": "r²SCAN+rVV10", "starting_structure": "a calculated one from the Materials Project"}, "ground_state": {"method": "r²SCAN+rVV10", "program": "dft", "energy_above_hull_meV_per_atom": 3, "magnetic_order": "none"}, "notes_on_the_results": {"notes": ["The bands have a gap of 1.80 eV, against a gap of 2.06 eV without spin–orbit coupling.", "Within 0.3 eV of their top, the valence bands have maxima at Γ (one valley) and at Γ (one valley, 0.03 eV lower).", "The highest power factor is sought among the dopings of 10¹⁷ to 10²¹ per cm³ that give the coefficient the carriers' own sign, and leave the Fermi level within 0.5 eV of the gap. At 900 K it is still rising at one of those limits."], "on_the_method": {"known_error": "In our only tests with gaps over 1 eV in r²SCAN, on three oxides and TiCoSb, whose gaps reach 2.2 eV, it fell short of all 14 measured coefficients, typically by a third."}}, "run_times": {"this_property": ["r²SCAN single point, 2 runs (4 atoms): 6 s (64 k-points) and 6 s (256 k-points) on 4 vCPUs (AMD EPYC).", "r²SCAN single point with band energies, 2 runs (4 atoms, 64 k-points): 6 s (bands at 3 k-points) and 9 s (bands at 66 k-points) on 4 vCPUs (AMD EPYC).", "r²SCAN+SOC single point with band energies, 4 runs (4 atoms, 64 k-points): from 18 s (bands at 15 k-points) to 27 s (bands at 39 k-points) on 4 vCPUs (AMD EPYC), summing to 97 s.", "BoltzTraP2, band interpolation and Boltzmann transport (4 atoms, 12 bands, 126 irreducible k-points): 9 s on 4 vCPUs (Intel Xeon).", "BoltzTraP2, band interpolation and search for valleys (4 atoms, 12 bands, 126 irreducible k-points): 8 s on 4 vCPUs (Intel Xeon).", "Together these used 9.4 vCPU-minutes."]}}